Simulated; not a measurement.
{"material": "amorphous ZrSiO₄", "defect": "As in place of Si", "method": "These results are calculated by density functional theory, in the hybrid HSE06 unless a key names another functional. The film is modelled by 6 periodic cells, with no surface, which were chosen from 8 for a low energy, a wide gap and few dangling bonds. First the learned potential PET-MAD-S 1.6 quenched them from the melt at about 70 K/ps, with springs to keep hot anions from pairing. r²SCAN then aged each by keeping whichever of over 100 local disturbances lowered it, and r²SCAN+rVV10 relaxed it to zero stress. Plain r²SCAN then relaxed its atoms once more. Each site is a random Si atom of a cell. The film only relaxes about the defect, and isn't melted or annealed with it, so an impurity that was there during growth may be bonded otherwise. Our plane-wave PAW DFT code relaxed each charge at fixed volume and spin, first in r²SCAN (500 eV) from distorted starts and from the neighbouring charges' structures, and then in HSE06 (450 eV) from the best of those, at Γ. Spin–orbit coupling and zero-point motion are left out. Charged cells have Kumagai and Oba's correction, and vertical levels that of Gake et al., both in our own code, with the film's dielectric constants from perturbation theory in r²SCAN, at Γ in one to three of its cells.", "known_error": "In our tests, mostly on vacancies, H and main-group guests in oxides and nitrides, a site's thermodynamic level in HSE06 moved by 0.05 eV in VASP at the same structures (root mean square), by 0.2 in a cell four times as large, and by 0.2 with 60% more starts, which moved a mean of six sites by 0.1. Most hardly moved, and a few by 1 eV or more. Those starts moved HSE06's vertical levels by 0.4 eV, and formation energies in both HSE06 and r²SCAN by 0.2, apart from two sites in Si₃N₄. Where we compared them, HSE06's gaps of such cells lay from about 1.5 eV under measured ones (SiO₂ and AlN) to about 1 over (Nb₂O₅), so whether a level near an edge is in a real film's gap isn't settled.", "check_against_measurements": "In HSE06, eleven vertical levels in amorphous oxides were 0.9 eV from measured absorption, photoemission and detrapping energies (root mean square), which misses our bar of 0.6, though an absorption also has the attraction that these leave out. The error in a change was 1.2 eV, against 2.1 for predicting none. HSE06's thermodynamic levels in two silicate glasses failed against redox potentials in melts: under 80% of pairs were in order, and changes were worse than predicting none. A melt compensates each charge and these cells don't, and the errors follow the defect's charge, by about 1 eV for each unit.", "definitions": "A level is the Fermi level at which two relaxed charges are equal in energy, whatever barrier lies between them. A vertical level keeps the atoms of its first charge, and has no attraction between electron and hole. Each method's edges are its own highest filled and lowest empty levels of the same cell with nothing added. They can be tail states, and they and the film's own traps can lie on the miscoordinated atoms that a fast quench leaves. U is the level at which a charge gains an electron less that at which it loses one. It is given only at sites where every carrier is on or beside the defect, and the spin on the As changes in both steps with no bond between anions made or broken, so its mean needn't be the difference of the mean levels. A carrier counts as spread if under about half of it lies in a sphere of 15 atoms' volume. So small a cell can't hold a shallow, hydrogen-like state. A state with no unpaired electron is spin-restricted. Each method has its own state of each charge, which is the lowest that it found, except that one with a spread carrier has to be 0.7 eV lower to count, and one with a carrier trapped elsewhere 0.5 eV. Charges that weren't tried can be lower, as the film itself can trap further carriers. A bond is any contact within 0.45 Å of the covalent radii's sum that no third atom bridges at over 80°. Formation energies have the Fermi level at the method's own valence edge, and exchange atoms with black As and Si. They leave out what the glass itself gained, where undoing the defect shows a gain. If the As held all the change, its formal valence would be the charge plus 4. An atom's spin or share is that in its Voronoi cell.", "charges_tried": ["+1", "0", "−1"], "site": "4 of 6", "place_angstrom": [5.85, 5.13, 10.37], "bonds_of_the_Si_that_was_there_in_r2scan": "O at 1.60, O at 1.61, O at 1.64, O at 1.66 Å", "the_host_cells_atoms_by_number_of_bonds_in_r2scan": {"O": {"2": 33, "3": 35, "4": 4}, "Si": {"4": 17, "5": 1}, "Zr": {"6": 12, "7": 6}}, "structure_before_relaxing_made_from_the_r2scan_host": {"lattice_angstrom": [[10.846, 0.21, 0.172], [0.213, 11.21, -0.001], [0.174, 0.002, 11.579]], "positions_angstrom": {"O1": [8.57, 2.97, 5.72], "O2": [5.64, 5.41, 5.76], "O3": [2.3, 5.78, 4.35], "O4": [2.47, 7.05, 11.01], "O5": [10.62, 5.9, 10.34], "O6": [0.46, 8.0, 5.78], "O7": [3.17, 10.49, 6.96], "O8": [10.67, 8.79, 9.89], "O9": [7.76, 0.84, 7.7], "O10": [6.37, 3.26, 7.26], "O11": [8.54, 9.72, 11.1], "O12": [6.51, 10.5, 3.13], "O13": [4.88, 1.15, 6.89], "O14": [5.99, 8.44, 1.15], "O15": [8.59, 6.03, 6.88], "O16": [7.96, 0.76, 4.34], "O17": [9.35, 3.87, 8.25], "O18": [7.89, 5.31, 4.38], "O19": [8.63, 9.18, 2.43], "O20": [5.11, 4.96, 3.17], "O21": [10.16, 7.31, 1.25], "O22": [7.58, 3.14, 3.2], "O23": [6.12, 10.3, 8.49], "O24": [3.49, 7.21, 6.15], "O25": [8.72, 9.7, 8.37], "O26": [3.63, 1.15, 0.22], "O27": [5.93, 10.76, 11.04], "O28": [5.2, 2.65, 4.39], "O29": [7.35, 4.81, 9.73], "O30": [5.32, 3.8, 11.09], "O31": [1.43, 4.14, 6.66], "O32": [4.11, 11.25, 4.72], "O33": [5.93, 7.72, 7.25], "O34": [2.47, 8.64, 8.59], "O35": [10.5, 1.64, 6.96], "O36": [5.76, 6.27, 11.53], "O37": [3.07, 11.15, 2.49], "O38": [9.95, 3.52, 11.6], "O39": [9.89, 1.64, 9.59], "O40": [2.86, 3.35, 3.25], "O41": [3.73, 10.82, 9.44], "O42": [1.37, 2.34, 8.55], "O43": [0.93, -0.23, 8.57], "O44": [7.2, 9.99, 6.17], "O45": [10.65, 5.83, 5.38], "O46": [9.45, 0.94, 0.59], "O47": [3.59, 8.78, 3.79], "O48": [9.92, 4.56, 2.79], "O49": [2.41, 6.13, 8.23], "O50": [8.32, 7.53, 9.67], "O51": [2.47, 1.77, 6.2], "O52": [6.78, 0.91, 1.2], "O53": [3.73, 3.32, 7.87], "O54": [5.7, 1.97, 9.26], "O55": [10.0, 10.4, 5.1], "O56": [10.48, 0.89, 3.0], "O57": [1.19, 0.58, 0.6], "O58": [5.08, 2.56, 1.94], "O59": [4.05, 6.93, 2.04], "O60": [4.88, 8.51, 9.91], "O61": [4.96, 5.71, 9.15], "O62": [3.18, 9.71, 0.42], "O63": [10.66, 6.79, 7.75], "O64": [10.86, 9.95, 1.33], "O65": [8.8, 7.97, 5.36], "O66": [7.84, 5.43, 1.69], "O67": [6.12, 7.45, 3.95], "O68": [1.23, 4.86, 1.47], "O69": [7.8, 2.2, 10.7], "O70": [1.63, 10.22, 4.55], "O71": [11.0, 8.53, 3.45], "O72": [11.0, 3.1, 4.73], "Si73": [10.66, 0.35, 1.49], "Si74": [2.9, 11.24, 0.87], "Si75": [9.88, 7.08, 6.23], "Si76": [3.12, 10.29, 3.84], "Si77": [0.23, 1.2, 8.3], "Si78": [0.4, 9.18, 4.62], "Si79": [2.58, 10.24, 8.44], "Si80": [9.07, 8.97, 9.78], "Si81": [10.16, 8.69, 2.05], "Si82": [5.18, 10.12, 9.76], "Si83": [7.49, 10.5, 7.68], "Si84": [3.55, 0.56, 6.19], "Si85": [9.39, 2.11, 11.12], "Si86": [8.33, 4.58, 2.99], "Si87": [2.26, 2.92, 7.33], "Si88": [5.08, 2.43, 7.86], "Si89": [4.44, 3.47, 3.1], "Zr90": [9.0, 5.82, 9.06], "Zr91": [6.68, 3.81, 5.23], "Zr92": [5.59, 1.87, 11.45], "Zr93": [1.73, 6.25, 6.35], "Zr94": [6.93, 6.95, 5.8], "Zr95": [4.05, 6.89, 4.14], "Zr96": [7.11, 10.05, 0.98], "Zr97": [1.15, 4.36, 3.39], "Zr98": [10.35, 5.33, 0.81], "Zr99": [8.01, 9.9, 4.4], "Zr100": [7.82, 2.53, 8.68], "Zr101": [4.26, 7.27, 8.21], "Zr102": [1.16, 7.15, 9.56], "Zr103": [3.88, 7.88, 0.24], "Zr104": [9.87, 1.35, 4.86], "Zr105": [10.11, 4.05, 6.37], "Zr106": [6.4, 1.32, 3.09], "Zr107": [6.13, 6.57, 1.91], "As108": [5.85, 5.13, 10.37]}}, "gap_in_hse06_ev": 5.34, "gap_in_r2scan_ev": 4.04, "levels": [{"charges": "+1/0", "above_valence_edge_in_hse06_ev": 4.21, "below_conduction_edge_in_hse06_ev": 1.13, "above_valence_edge_in_r2scan_ev": 3.38}, {"charges": "0/−1", "above_valence_edge_in_hse06_ev": 2.35, "below_conduction_edge_in_hse06_ev": 2.99, "above_valence_edge_in_r2scan_ev": 1.4}, {"charges": "+1/−1", "above_valence_edge_in_hse06_ev": 3.28, "below_conduction_edge_in_hse06_ev": 2.06, "above_valence_edge_in_r2scan_ev": 2.39}], "vertical_levels": [{"from_charge": "0", "to_charge": "+1", "above_valence_edge_in_hse06_ev": 1.54, "below_conduction_edge_in_hse06_ev": 3.79}, {"from_charge": "0", "to_charge": "−1", "above_valence_edge_in_hse06_ev": 4.8, "below_conduction_edge_in_hse06_ev": 0.54}, {"from_charge": "−1", "to_charge": "0", "above_valence_edge_in_hse06_ev": 0.62, "below_conduction_edge_in_hse06_ev": 4.72}], "u_by_charge_in_hse06_ev": {"0": -1.86}, "states_in_hse06": [{"charge": "+1", "unpaired_electrons": 0, "lowest_of_the_charges_tried_at_fermi_levels": "below 3.28 eV", "formation_energy_in_r2scan_ev": 2.89, "correction_included_in_hse06_ev": 0.26, "bonds_of_the_added_As": "O at 1.66, O at 1.67, O at 1.67, O at 1.70 Å", "unpaired_electrons_tried_in_either_method": [0], "starts": {"HSE06": 1, "r²SCAN": 11}, "largest_force_ev_per_angstrom": 0.048, "relaxed_positions_of_atoms_that_moved_over_0.15_angstrom": {"O1": [8.37, 2.87, 5.83], "O2": [5.82, 5.57, 5.84], "O4": [2.63, 7.05, 11.03], "O5": [10.83, 5.87, 10.29], "O7": [2.88, 10.61, 6.97], "O10": [6.2, 3.25, 7.19], "O11": [8.51, 9.75, 10.89], "O12": [6.78, 10.54, 2.88], "O13": [4.69, 1.11, 7.03], "O14": [5.99, 8.74, 0.97], "O15": [8.69, 6.17, 6.92], "O16": [7.88, 0.7, 4.46], "O17": [9.3, 3.91, 8.08], "O18": [8.17, 5.12, 4.58], "O19": [8.37, 8.5, 2.51], "O20": [4.99, 4.69, 3.67], "O21": [10.23, 7.27, 1.09], "O25": [8.7, 9.58, 8.23], "O27": [5.92, 10.92, 10.94], "O28": [5.23, 2.37, 4.43], "O30": [5.42, 3.94, 11.32], "O31": [1.31, 4.19, 6.54], "O32": [4.14, 11.04, 4.84], "O33": [5.97, 7.72, 7.47], "O35": [10.44, 1.23, 6.88], "O36": [6.1, 6.51, 11.52], "O37": [3.36, 11.04, 2.52], "O38": [9.9, 3.64, 11.43], "O39": [9.82, 1.7, 9.45], "O40": [2.75, 3.18, 3.39], "O42": [1.28, 2.27, 8.33], "O43": [0.87, -0.26, 8.8], "O44": [7.14, 9.83, 6.12], "O45": [10.69, 5.97, 5.3], "O46": [9.5, 1.09, 0.48], "O47": [3.66, 8.6, 3.81], "O50": [8.44, 7.43, 9.63], "O51": [2.44, 1.83, 5.99], "O52": [6.76, 1.08, 1.07], "O53": [3.58, 3.38, 7.76], "O54": [5.56, 2.16, 9.3], "O55": [10.0, 10.35, 4.86], "O56": [10.3, 1.06, 3.0], "O57": [1.13, 0.19, 0.84], "O59": [4.56, 6.87, 2.12], "O64": [10.08, 10.05, 1.54], "O66": [7.72, 5.54, 1.93], "O67": [6.3, 7.56, 4.1], "O68": [1.36, 4.79, 1.54], "O69": [7.77, 2.26, 10.54], "O70": [1.67, 10.13, 4.33], "O71": [10.99, 8.44, 3.32], "O72": [10.77, 3.19, 4.75], "Si73": [10.47, 0.37, 1.56], "Si75": [10.0, 7.2, 6.21], "Si76": [3.24, 10.13, 3.84], "Si77": [0.17, 1.08, 8.22], "Si78": [0.42, 9.14, 4.47], "Si81": [9.96, 8.51, 2.05], "Si85": [9.35, 2.21, 10.97], "Si87": [2.14, 2.94, 7.15], "Si88": [4.92, 2.47, 7.86], "Si89": [4.34, 3.25, 3.28], "Zr90": [9.24, 5.78, 9.03], "Zr91": [6.52, 3.85, 5.2], "Zr94": [7.02, 7.13, 6.01], "Zr95": [4.22, 6.71, 4.21], "Zr96": [7.17, 10.27, 0.75], "Zr98": [10.56, 5.28, 0.76], "Zr100": [7.76, 2.51, 8.51], "Zr103": [4.04, 7.85, 0.3], "Zr105": [9.75, 4.27, 6.13], "Zr107": [6.58, 7.17, 2.07], "As108": [6.01, 5.23, 10.46]}}, {"charge": "0", "unpaired_electrons": 1, "carriers": "on or beside the defect", "formation_energy_in_r2scan_ev": 6.28, "bonds_of_the_added_As": "O at 1.69, O at 1.71, O at 1.82, O at 1.90 Å", "atoms_with_most_spin": [{"atom": "As108", "spin": 0.41}, {"atom": "O29", "spin": 0.2, "from_the_added_atom_angstrom": 1.9, "bonds": "As at 1.90, Zr at 2.05, Zr at 2.23 Å"}, {"atom": "O36", "spin": 0.18, "from_the_added_atom_angstrom": 1.8, "bonds": "As at 1.82, Zr at 2.05, Zr at 2.17 Å"}], "other_minima": [{"uncorrected_energy_over_this_in_hse06_ev": 0.28, "unpaired_electrons": 1}], "unpaired_electrons_tried_in_either_method": [1], "starts": {"HSE06": 2, "r²SCAN": 14}, "largest_force_ev_per_angstrom": 0.036, "relaxed_positions_of_atoms_that_moved_over_0.15_angstrom": {"O2": [5.76, 5.31, 5.84], "O4": [2.33, 7.13, 11.09], "O10": [6.44, 3.13, 7.2], "O17": [9.52, 3.83, 8.18], "O25": [8.6, 9.53, 8.39], "O29": [7.47, 4.59, 9.35], "O36": [5.29, 6.23, 11.77], "O47": [3.49, 8.86, 3.92], "O50": [8.31, 7.36, 9.73], "O59": [3.9, 7.08, 2.15], "O66": [7.7, 5.49, 1.72], "Si80": [8.99, 8.84, 9.81], "Zr90": [9.12, 5.75, 8.97], "As108": [6.05, 5.24, 10.43]}}, {"charge": "−1", "unpaired_electrons": 0, "carriers": "on or beside the defect", "lowest_of_the_charges_tried_at_fermi_levels": "above 3.28 eV", "formation_energy_in_r2scan_ev": 7.68, "correction_included_in_hse06_ev": 0.02, "bonds_of_the_added_As": "O at 1.72, O at 1.79, O at 1.86 Å", "other_minima": [{"uncorrected_energy_over_this_in_hse06_ev": 0.52, "unpaired_electrons": 0}], "unpaired_electrons_tried_in_either_method": [0, 2], "starts": {"HSE06": 2, "r²SCAN": 24}, "largest_force_ev_per_angstrom": 0.035, "relaxed_positions_of_atoms_that_moved_over_0.15_angstrom": {"O9": [7.79, 0.96, 7.91], "O11": [8.53, 9.61, 11.22], "O14": [5.82, 8.45, 0.94], "O20": [4.92, 4.67, 3.12], "O24": [3.41, 7.34, 5.87], "O25": [8.75, 9.8, 8.52], "O28": [5.22, 2.51, 4.53], "O29": [7.33, 4.78, 9.53], "O30": [5.65, 3.79, 11.88], "O33": [5.79, 8.14, 6.75], "O36": [5.46, 6.27, 11.04], "O40": [2.72, 3.13, 3.44], "O44": [7.41, 10.24, 6.26], "O47": [3.63, 8.79, 3.4], "O49": [2.53, 6.31, 8.07], "O54": [5.62, 2.11, 9.41], "O58": [4.86, 2.15, 2.16], "O59": [4.06, 6.66, 1.79], "O60": [4.8, 8.64, 9.78], "O61": [5.39, 6.22, 8.43], "O66": [7.65, 5.39, 1.71], "O67": [6.01, 7.39, 4.04], "O70": [1.72, 10.09, 4.53], "Si83": [7.57, 10.63, 7.8], "Si89": [4.29, 3.17, 3.28], "Zr92": [5.61, 1.8, 11.59], "Zr95": [4.1, 6.93, 3.84], "Zr96": [7.03, 9.88, 1.06], "Zr100": [7.81, 2.68, 8.8], "Zr101": [4.24, 7.66, 7.84], "Zr107": [5.68, 5.43, 1.28], "As108": [5.5, 5.07, 9.71]}}]}